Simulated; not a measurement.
{"material": "amorphous Ti₀.₉Zr₀.₁O₂ on GaSb", "family": "amorphous insulators on silicon, germanium and other cubic channels", "design": {"channel": "GaSb", "host": "Ti", "guest": "Zr", "share": 0.1, "nitrogen": 0}, "what": "one cell of amorphous Ti₀.₉Zr₀.₁O₂", "formula": "Ti31Zr3O68", "method": "Quenched from the melt with the learned potential PET-MAD, which also gave the vibrations, and relaxed with its cell in r²SCAN (our DFT code). The gap with vibrations is from one snapshot, so its difference from the gap at rest is noisy. A gap is at Γ. It passes over one filled level for every 20 anions, and up to as many empty ones that are spread over fewer than ten atoms. Our DFT code is version 0.2.0, and VASP is version 6.6.1, in our patched build r10. PET-MAD gives forces in two ways, as the gradient of its energy and by a quicker direct prediction, which needn't agree with it. This cell was quenched with the gradient, and the glasses in the method's own check against measurements with the direct forces. The optical permittivity is from r²SCAN in VASP.", "check_against_measurements": {"summary": "This method failed its check, against internal photoemission from one group on 12 channels and photoemission from seven groups on silicon. Between channels, a change in the insulator's conduction edge over the channel's valence edge was 0.68 eV off (root mean square), where 0.5 was allowed and predicting no change gives 0.70. A change of insulator was 0.69 eV off for electrons, against 0.64, and 0.87 for holes, against 0.92. Without silica, both were about twice as far off as predicting no change. Against internal photoemission, the conduction edges of insulators other than silica lay 0.5 eV too low on silicon, on average, and 0.5 eV too high on germanium. Barriers for holes were 0.7 eV too high on average, and Al₂O₃'s and HfO₂'s on silicon 0.9 to 2.3 eV too high. Nine of the alloy channels weren't compared, SiGe among them. The channel's gap, which the barrier for electrons subtracts, is unchecked, as are the density, the permittivity and the bonds.", "properties": {}}, "caveats": ["By our own rule, a cell is partly crystallised if its cations' strongest Bragg peak is over half a perfect crystal's. Glassy ones have 0.15 to 0.4 of it, and some lie between.", "The hybrid's gaps of these glasses can miss those of real films by about 2 eV either way. Silica's is 9.9 eV against a measured 8.9 (Afanas'ev and Stesmans, 2000)."], "quench_ps": 13.8, "partly_crystallised": false, "density_g_cm3": 3.627, "optical_permittivity_zz": 5.028, "gap_ev": {"r2scan": 3.161, "hse06": 4.333, "dielectric_dependent_pbe0": 4.611, "dielectric_dependent_pbe0_with_vibrations": 4.623}, "cations": {"Ti": {"anions_around": 5.29, "median_bond_angstrom": 1.913}, "Zr": {"anions_around": 6.667, "median_bond_angstrom": 2.158}}, "largest_force_left_ev_angstrom": 0.04, "structure_from_learned_potential": {"lattice_angstrom": [[10.998, 0.0, 0.0], [0.0, 10.998, 0.0], [0.0, 0.0, 10.998]], "sites_fractional": [["Ti", 0.3444, 0.4216, 0.2181], ["Ti", 0.1395, 0.2309, 0.256], ["O", 0.2081, 0.7824, 0.4912], ["O", 0.748, 0.4621, 0.7094], ["Ti", 0.4159, 0.4745, 0.9116], ["O", 0.8817, 0.6707, 0.4464], ["O", 0.7347, 0.4508, 0.1784], ["Ti", 0.6869, 0.9369, 0.9458], ["O", 0.3364, 0.6125, 0.8961], ["O", 0.4269, 0.0902, 0.083], ["Ti", 0.0957, 0.4695, 0.5866], ["O", 0.9675, 0.5666, 0.673], ["O", 0.7632, 0.6906, 0.6642], ["Zr", 0.9186, 0.7924, 0.3154], ["Ti", 0.5516, 0.667, 0.4187], ["Ti", 0.1466, 0.9705, 0.7638], ["O", 0.6992, 0.0494, 0.0796], ["O", 0.2865, 0.5701, 0.2237], ["O", 0.6404, 0.3243, 0.9667], ["O", 0.4688, 0.2639, 0.485], ["Ti", 0.5982, 0.4025, 0.105], ["O", 0.543, 0.9701, 0.6551], ["O", 0.7972, 0.94, 0.3007], ["O", 0.3094, 0.3637, 0.843], ["O", 0.5296, 0.9523, 0.9051], ["O", 0.3891, 0.6804, 0.4133], ["O", 0.6589, 0.5647, 0.5119], ["O", 0.8366, 0.695, 0.1847], ["Ti", 0.2159, 0.9452, 0.4323], ["O", 0.2014, 0.3461, 0.1302], ["Ti", 0.5126, 0.1321, 0.6006], ["Ti", 0.5513, 0.7168, 0.1013], ["O", 0.6338, 0.1053, 0.4787], ["Ti", 0.6696, 0.9597, 0.4088], ["Ti", 0.9603, 0.1611, 0.8535], ["O", 0.9979, 0.3135, 0.951], ["O", 0.0484, 0.1404, 0.1579], ["O", 0.6759, 0.7962, 0.0253], ["O", 0.1145, 0.8127, 0.8003], ["Ti", 0.4538, 0.8786, 0.7574], ["Ti", 0.1754, 0.6703, 0.8692], ["O", 0.7573, 0.9148, 0.7998], ["O", 0.8341, 0.2694, 0.7995], ["O", 0.5437, 0.4689, 0.799], ["Ti", 0.9632, 0.009, 0.5597], ["O", 0.0221, 0.9264, 0.4233], ["O", 0.9737, 0.0284, 0.7392], ["O", 0.3477, 0.1741, 0.6583], ["O", 0.0829, 0.5333, 0.9051], ["O", 0.207, 0.3219, 0.5629], ["Ti", 0.2255, 0.2691, 0.7372], ["O", 0.1606, 0.7276, 0.0233], ["Ti", 0.5636, 0.0918, 0.1689], ["Ti", 0.2202, 0.6748, 0.3462], ["O", 0.4201, 0.3909, 0.0691], ["O", 0.2093, 0.9669, 0.0535], ["Ti", 0.1416, 0.8431, 0.1408], ["O", 0.6147, 0.8136, 0.484], ["O", 0.8072, 0.9326, 0.5537], ["Ti", 0.8371, 0.5595, 0.5507], ["O", 0.148, 0.9889, 0.6031], ["O", 0.3554, 0.0354, 0.4752], ["O", 0.9439, 0.4309, 0.5048], ["O", 0.4595, 0.5915, 0.6075], ["O", 0.1842, 0.5556, 0.461], ["O", 0.5857, 0.25, 0.2198], ["O", 0.929, 0.1606, 0.5171], ["Ti", 0.3641, 0.9583, 0.004], ["Ti", 0.0873, 0.4197, 0.0345], ["Ti", 0.8862, 0.2772, 0.4056], ["O", 0.1432, 0.1464, 0.8257], ["O", 0.8349, 0.5369, 0.9456], ["O", 0.7304, 0.3495, 0.4329], ["O", 0.5931, 0.2183, 0.7159], ["O", 0.5039, 0.4495, 0.2995], ["O", 0.5853, 0.6972, 0.2614], ["O", 0.3144, 0.9598, 0.8366], ["O", 0.0718, 0.3605, 0.7256], ["O", 0.3023, 0.2942, 0.3254], ["O", 0.8335, 0.1852, 0.2797], ["Ti", 0.8464, 0.5535, 0.1096], ["Ti", 0.2961, 0.2034, 0.4743], ["Ti", 0.5827, 0.3219, 0.3762], ["Zr", 0.8874, 0.0596, 0.1601], ["O", 0.08, 0.7121, 0.265], ["O", 0.8972, 0.0722, 0.9683], ["O", 0.2014, 0.5801, 0.6888], ["O", 0.0295, 0.3199, 0.3274], ["O", 0.5544, 0.5622, 0.0364], ["O", 0.9939, 0.49, 0.1443], ["Ti", 0.7071, 0.8427, 0.6604], ["Ti", 0.671, 0.3331, 0.7999], ["O", 0.4202, 0.8136, 0.0708], ["O", 0.9861, 0.9, 0.1604], ["Ti", 0.6041, 0.5899, 0.6852], ["O", 0.2438, 0.867, 0.2813], ["Ti", 0.3026, 0.6626, 0.5848], ["Zr", 0.9232, 0.4504, 0.8109], ["O", 0.5556, 0.9822, 0.2865], ["O", 0.5678, 0.7496, 0.7524], ["O", 0.3405, 0.7909, 0.6802], ["O", 0.1706, 0.1188, 0.386]]}, "structure_after_r2scan": {"lattice_angstrom": [[11.057, -0.229, -0.105], [-0.229, 10.688, -0.13], [-0.105, -0.13, 11.03]], "sites_fractional": [["Ti", 0.3429, 0.4356, 0.2169], ["Ti", 0.1441, 0.2307, 0.2478], ["O", 0.2393, 0.7953, 0.5115], ["O", 0.7332, 0.4408, 0.6974], ["Ti", 0.4146, 0.4703, 0.9205], ["O", 0.8488, 0.6454, 0.4269], ["O", 0.7457, 0.4575, 0.182], ["Ti", 0.701, 0.9557, 0.93], ["O", 0.3303, 0.6025, 0.9211], ["O", 0.4476, 0.1082, 0.0871], ["Ti", 0.0887, 0.4652, 0.5855], ["O", 0.9505, 0.5547, 0.6613], ["O", 0.7515, 0.6671, 0.6486], ["Zr", 0.9184, 0.7836, 0.3204], ["Ti", 0.5467, 0.6555, 0.3911], ["Ti", 0.1533, 0.9752, 0.7671], ["O", 0.7014, 0.0608, 0.0795], ["O", 0.2871, 0.5875, 0.2282], ["O", 0.6365, 0.3166, 0.9784], ["O", 0.4855, 0.2741, 0.4863], ["Ti", 0.6038, 0.4099, 0.1099], ["O", 0.4931, 0.9551, 0.6497], ["O", 0.8039, 0.9338, 0.2976], ["O", 0.2946, 0.3631, 0.852], ["O", 0.5379, 0.9652, 0.8985], ["O", 0.397, 0.6727, 0.4291], ["O", 0.6215, 0.5366, 0.4997], ["O", 0.8429, 0.7009, 0.1699], ["Ti", 0.2225, 0.9505, 0.4419], ["O", 0.2043, 0.3531, 0.1286], ["Ti", 0.5056, 0.1178, 0.5923], ["Ti", 0.5691, 0.7333, 0.0888], ["O", 0.6416, 0.08, 0.5066], ["Ti", 0.674, 0.9504, 0.4037], ["Ti", 0.9529, 0.1538, 0.8504], ["O", 0.9984, 0.3102, 0.9469], ["O", 0.0438, 0.1428, 0.148], ["O", 0.6929, 0.8112, 0.0061], ["O", 0.1023, 0.8182, 0.8023], ["Ti", 0.4528, 0.8689, 0.7751], ["Ti", 0.1834, 0.6794, 0.8594], ["O", 0.7444, 0.9232, 0.7748], ["O", 0.8257, 0.2575, 0.8042], ["O", 0.5444, 0.4608, 0.8103], ["Ti", 0.9684, 0.003, 0.5568], ["O", 0.0379, 0.9146, 0.4263], ["O", 0.9704, 0.0278, 0.7293], ["O", 0.3421, 0.1911, 0.6566], ["O", 0.0768, 0.5398, 0.8962], ["O", 0.204, 0.3308, 0.5616], ["Ti", 0.2179, 0.2688, 0.7353], ["O", 0.1622, 0.7375, 0.0198], ["Ti", 0.5821, 0.1174, 0.1774], ["Ti", 0.2247, 0.6846, 0.3548], ["O", 0.4237, 0.3942, 0.0757], ["O", 0.2292, 0.977, 0.0856], ["Ti", 0.1452, 0.8407, 0.1476], ["O", 0.6153, 0.8072, 0.4832], ["O", 0.8228, 0.9069, 0.5397], ["Ti", 0.8188, 0.528, 0.5351], ["O", 0.1544, 0.0018, 0.606], ["O", 0.3676, 0.0541, 0.477], ["O", 0.9506, 0.4256, 0.4889], ["O", 0.4321, 0.5585, 0.6322], ["O", 0.1823, 0.5656, 0.4726], ["O", 0.5843, 0.2809, 0.2414], ["O", 0.9308, 0.1519, 0.5011], ["Ti", 0.3716, 0.9715, 0.0124], ["Ti", 0.0945, 0.4254, 0.0226], ["Ti", 0.8915, 0.2731, 0.3951], ["O", 0.1384, 0.1443, 0.833], ["O", 0.825, 0.5253, 0.9368], ["O", 0.7462, 0.361, 0.4384], ["O", 0.5794, 0.202, 0.7276], ["O", 0.5081, 0.4901, 0.297], ["O", 0.5905, 0.7315, 0.2508], ["O", 0.3132, 0.9672, 0.848], ["O", 0.0578, 0.3463, 0.7171], ["O", 0.3076, 0.3171, 0.3304], ["O", 0.8242, 0.1842, 0.2678], ["Ti", 0.8543, 0.5526, 0.099], ["Ti", 0.3024, 0.2226, 0.4753], ["Ti", 0.5864, 0.3713, 0.3974], ["Zr", 0.8844, 0.0501, 0.1544], ["O", 0.0803, 0.7069, 0.2759], ["O", 0.8832, 0.0506, 0.9575], ["O", 0.1849, 0.575, 0.6972], ["O", 0.0348, 0.3162, 0.3183], ["O", 0.5654, 0.5699, 0.0373], ["O", 0.0028, 0.4936, 0.1326], ["Ti", 0.7072, 0.8238, 0.6428], ["Ti", 0.6621, 0.3218, 0.8073], ["O", 0.4345, 0.8211, 0.056], ["O", 0.9945, 0.8986, 0.1669], ["Ti", 0.589, 0.5707, 0.6834], ["O", 0.2521, 0.8613, 0.2957], ["Ti", 0.3001, 0.6528, 0.6007], ["Zr", 0.9176, 0.4451, 0.8044], ["O", 0.5661, 0.9997, 0.2884], ["O", 0.565, 0.7389, 0.7391], ["O", 0.3216, 0.7564, 0.7409], ["O", 0.183, 0.1243, 0.3815]]}, "run_times": ["r²SCAN and HSE06 on the channel's crystal in our DFT code (8 atoms): 64 s on 16 vCPUs (AMD EPYC).", "melt and quench of the insulator on the channel with PET-MAD, 10 runs (256 atoms): 940 to 3,460 s each on 16 vCPUs (AMD EPYC, Intel Xeon).", "r²SCAN relaxation of the stack in our DFT code, 10 runs (256 atoms): 298 to 806 s each on 16 vCPUs (AMD EPYC, Intel Xeon).", "melt, quench and vibrations of the glass with PET-MAD, on its energy's gradient, 6 runs (102 atoms): 3,658 to 3,861 s each on 4 vCPUs (AMD EPYC).", "r²SCAN relaxation of the glass in our DFT code, 6 runs (102 atoms): 208 to 464 s each on 16 vCPUs (AMD EPYC, Intel Xeon).", "levels of the glass in our DFT code, once with HSE06 and twice with dielectric-dependent PBE0, 6 runs (102 atoms): 257 to 1,268 s each on 16 vCPUs (AMD EPYC, Intel Xeon)."]}